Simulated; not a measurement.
{"material": "amorphous Hf₈₈Si₁₂ oxynitride with 50% N", "nominal_atomic_percent": {"Hf": 33.85, "N": 30.77, "O": 30.77, "Si": 4.62}, "how_its_cells_were_made": "The learned potential PET-MAD-S 1.6 cooled 6 melts of about 102 atoms (starting temperature 4300 to 4500 K) at 95 to 99 K/ps, with its pressure corrected to DFT's, to 45% of their starting temperature, and then to 300 K in a few ps. VASP, in r²SCAN+rVV10 without spin, then relaxed each glass's atoms and volume at 0 K. Springs kept the hot anions from pairing. So fast a quench leaves more disorder than a real glass has, and the composition may really crystallise or unmix.", "cell": "Number 1 of 6. One cell's values scatter about the glass's.", "atoms_in_the_cell": {"Hf": 35, "N": 32, "O": 32, "Si": 5}, "structure": {"method": "A learned potential's quench, last relaxed in r²SCAN+rVV10 by our DFT code.", "cubic_cell_side_angstrom": 10.884, "positions_angstrom": {"Hf": [[4.63, 0.24, 10.24], [5.23, 2.7, 8.28], [0.78, 7.57, 6.47], [1.44, 2.5, 3.53], [4.22, 1.22, 4.96], [7.31, 0.46, 4.66], [8.18, 4.51, 7.64], [0.29, 4.92, 4.95], [3.64, 7.98, 1.4], [2.94, 4.48, 6.72], [1.6, 10.65, 1.44], [6.45, 6.2, 2.53], [3.05, 8.34, 9.07], [0.5, 5.44, 8.87], [1.84, 10.88, 6.63], [4.22, 3.03, 1.74], [0.28, 8.04, 10.74], [8.11, 0.13, 9.28], [0.94, 8.05, 3.32], [10.28, 2.45, 0.42], [3.47, 5.9, 3.95], [4.0, 8.96, 4.32], [5.43, 5.34, 10.01], [8.56, 7.5, 5.02], [8.5, 7.76, 8.56], [1.05, 5.21, 1.24], [8.97, 3.33, 3.31], [6.29, 4.1, 5.12], [8.66, 5.35, 10.64], [9.28, 10.84, 2.0], [6.12, 8.18, 10.46], [5.34, 6.71, 7.01], [9.49, 10.09, 6.38], [2.55, 2.57, 10.21], [7.02, 2.49, 0.1]], "N": [[0.05, 10.11, 0.06], [9.56, 8.05, 6.87], [1.75, 3.67, 8.46], [5.1, 9.57, 0.84], [4.84, 3.36, 10.6], [9.32, 5.82, 8.62], [5.34, 10.59, 3.68], [2.18, 4.32, 4.57], [8.69, 1.16, 0.11], [10.59, 4.43, 10.67], [4.84, 7.43, 3.11], [9.83, 3.24, 7.65], [8.45, 1.41, 3.21], [2.44, 7.54, 4.88], [8.32, 9.55, 4.83], [2.99, 0.91, 0.45], [6.38, 1.25, 9.39], [2.33, 3.6, 1.22], [0.29, 1.47, 1.99], [4.89, 9.52, 8.77], [4.3, 7.11, 10.44], [6.58, 6.9, 8.69], [4.66, 5.34, 5.58], [6.79, 6.31, 0.55], [1.01, 5.53, 6.76], [8.63, 1.09, 6.19], [10.61, 2.85, 4.77], [2.65, 9.35, 2.75], [1.82, 10.12, 8.57], [0.55, 1.66, 9.68], [10.56, 6.93, 4.64], [7.3, 4.1, 9.58]], "O": [[2.39, 6.5, 2.26], [3.38, 7.08, 7.57], [7.46, 9.7, 7.63], [7.43, 10.09, 1.97], [1.56, 6.25, 10.44], [10.77, 4.39, 2.76], [3.7, 1.51, 8.85], [0.8, 7.6, 8.63], [7.79, 9.26, 10.06], [10.79, 9.7, 2.76], [6.56, 3.38, 6.97], [2.08, 1.25, 4.96], [8.51, 3.79, 5.47], [9.32, 7.37, 10.48], [7.32, 4.54, 3.41], [5.93, 2.27, 4.51], [0.56, 9.66, 5.79], [3.92, 2.67, 6.52], [9.96, 10.56, 8.5], [3.55, 10.29, 5.83], [5.76, 0.38, 6.47], [3.47, 1.93, 3.18], [8.51, 3.61, 1.18], [5.52, 8.56, 6.21], [7.95, 7.18, 3.18], [2.27, 8.83, 0.12], [0.6, 1.47, 7.05], [0.13, 7.17, 1.64], [4.56, 4.76, 8.22], [7.31, 6.03, 6.12], [4.81, 4.67, 2.72], [5.72, 1.25, 1.32]], "Si": [[0.44, 2.58, 8.2], [0.48, 10.78, 9.42], [5.81, 9.83, 7.28], [5.87, 10.56, 2.05], [9.55, 2.49, 6.08]]}}, "density": {"method": "The volume that VASP's r²SCAN+rVV10 gave after the learned potential's quench.", "known_error": "It was 4% from the measured density (root mean square) in 45 oxide glasses and dense films.", "g_per_cm3": 9.46}, "thermal_conductivity": {"method": "Calculated by the harmonic theory of Allen and Feldman, in r²SCAN+rVV10 without spin, by our plane-wave PAW DFT code. That relaxed the cell's atoms again at its volume, to 0.003 eV/Å, and found its force constants by perturbation theory, at 500 eV and Γ. They were interpolated to 4×4×4 wavevectors, with the long-ranged forces of the Born charges. A mode's diffusivity sums its couplings to the others by the heat flux, and we gave that sum's delta function a Gaussian's standard deviation of 1.2 meV, which is four spacings of the lower half of the modes. The modes have Bose–Einstein statistics, and the structure is frozen at every temperature. Anharmonicity, the long free paths of sound waves, any electrons' heat and a film's interfaces are left out.", "known_error": "It usually reads low, and it failed its check on films. For about 55 bulk oxide glasses at room temperature, it gave a median 0.8 of the measured value, and 0.65 to 1.1 for eight in ten. About a quarter of those were measured as diffusivities, which we multiplied by our own heat capacities. For 19 oxide and nitride films the median was 0.8 too, but that range was 0.5 to 1.6, and it predicted the changes between one laboratory's films no better than assuming none. In–Zn and In–Ga–Zn oxides read 0.45 to 0.75, and no oxide of Hf or Zr could be checked. Other temperatures are nearly unchecked, and the cold values can be much lower still, as Si₃N₄'s was at 100 K.", "at_300_k_w_per_m_k": 0.785, "along_x_y_and_z_at_300_k_w_per_m_k": [0.76, 0.815, 0.78], "by_temperature_w_per_m_k": {"100 K": 0.382, "150 K": 0.521, "200 K": 0.634, "250 K": 0.721, "300 K": 0.785, "400 K": 0.868, "500 K": 0.916, "600 K": 0.944}}, "dielectric_response": {"method": "Perturbation theory in r²SCAN+rVV10 by our DFT code, on a shifted 2×2×2 mesh, with the ions' part from the harmonic modes at Γ. One soft mode can dominate that part in a cell.", "known_error": "These weren't themselves checked against measurements. In 356 oxide cells both constants were a median 2% above those of a method in VASP, whose static constant erred by about 25% against measured oxides. That one was 1.6 to 1.8 times too high for five of nine films with much La or Zr, and only 0.4 to 0.6 of the four highest measured constants, those of Nb₂O₅, SrTa₂O₆, LaLuO₃ and a bismuth borate.", "electronic_dielectric_constant": 5.82, "static_dielectric_constant": 25.1, "mean_born_charges_e": {"Hf": 4.94, "N": -3.28, "O": -2.69, "Si": 3.63}}, "run_times": ["r²SCAN+rVV10 relaxation, perturbation theory with a field and Allen–Feldman sums in our DFT code (104 atoms): 1,097 s on 16 vCPUs (AMD EPYC)."]}